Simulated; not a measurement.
{"formula": "KCoF3", "space_group": "Pm-3m", "property": "the optical frequencies, with the atoms that move in each", "method": {"name": "lattice dynamics at Γ, starting from the crystal as relaxed in optB88-vdW", "program": "VASP 6.6.1", "run_in": "optB88-vdW", "as_run": ["VASP calculated the vibrations at Γ from displacements in optB88-vdW, for the relaxed crystal, in its magnetic order and averaged over that order's domains."], "in_general": "The harmonic frequencies at the zone centre of the primitive cell are calculated in the ground state's own method and magnetic order, for a metal or an insulator. They leave out the longitudinal shift, anharmonicity and the rest of the zone, so they can't show that a crystal is stable. Against 15 or more crystals' measurements, r²SCAN's and HSE06's highest frequency was typically 2 or 3% off, more if soft. Our DFT code gives the force constants, or VASP the forces on displaced atoms, from which our own scripts take them. The scripts impose the crystal's symmetry and the acoustic sum rule, and find the modes."}, "notes": ["VASP calculated the vibrations at Γ from displacements in optB88-vdW, for the relaxed crystal, in its magnetic order and averaged over that order's domains."], "structure": {"cell": {"a": 4.071}, "sites": [["K", "1a", 0, 0, 0], ["Co", "1b", 0.5, 0.5, 0.5], ["F", "3c", 0, 0.5, 0.5]], "relaxed_in": "optB88-vdW", "starting_structure": "a measured one from the Crystallography Open Database"}, "values": {"lowest_optical_vibration_at_Γ_in_cm⁻¹": 130, "highest_vibration_at_Γ_without_the_longitudinal_shift_in_cm⁻¹": 421}, "notes_on_the_results": {"notes": ["Optical vibrations at Γ in cm⁻¹, each with the element that has the largest share of its kinetic energy: 130 (×3, 75% K), 163 (×3, 100% F), 208 (×3, 66% F), 421 (×3, 85% F). In a polar crystal these are the transverse frequencies.", "Each element's frequency in cm⁻¹, if one of its atoms moved in every primitive cell, all in step, with the other atoms held, as a root mean square over sites and directions: K 113, Co 210 and F 263. The root mean square of all the frequencies at Γ, with the three acoustic ones as zero, is 230 cm⁻¹."]}, "run_times": {"this_calculation": ["VASP, optB88-vdW forces in one displaced cell for Γ phonons, 4 runs (10 atoms, 7×7×7 k-mesh, spin-polarised): 7.0 to 13 min each on 16 vCPUs, summing to 36 min."]}}